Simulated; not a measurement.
{"formula": "KNaP3", "space_group": "Fmmm", "property": "relaxed structure and formation energy", "method": {"name": "r²SCAN", "program": "dft", "known_error": "On compounds other than oxides and halides in our tests, it missed measured formation enthalpies by 0.06 eV per atom and volumes by 1.6% on average. Its competing phases and elements may have used any of our builds. Put on one zero, their energies agreed within 0.13 meV per atom in nine of ten, but about one magnetic run in fifty ended in another state."}, "notes": ["A learned potential took the relaxation's first steps, and DFT finished it. No distortion of lower symmetry was looked for, except any that an order of spins or orbitals brings, so the crystal may be unstable against one.", "The hull is built from a list of measured and predicted phases of these elements, in the same method. Most of those were relaxed by a learned potential and then loosely by DFT, which in a few left the potential's cell as it was.", "A label such as P1 counts that element's sites, in the structure's order.", "The formation energy is relative to bcc K, bcc Na and black P (measured enthalpies usually start from red P or else from white P, which lies higher).", "Our list of phases has no other structure of this formula, so none was compared."], "caution": "Some of these results are doubtful; see the notes after them.", "structure": {"cell": {"a": 8.962, "b": 8.939, "c": 12.286}, "sites": [["K", "8h", 0, 0.2153, 0], ["Na", "8f", 0.25, 0.25, 0.25], ["P", "8i", 0, 0, 0.321], ["P", "16n", 0.2063, 0, 0.4124]], "relaxed_in": "r²SCAN", "before_relaxation": {"source": "a calculated one from the Open Quantum Materials Database", "space_group": "Fmmm", "cell": {"a": 8.834, "b": 9.035, "c": 12.382}, "sites": [["K", "8h", 0, 0.2193, 0], ["Na", "8f", 0.25, 0.25, 0.25], ["P", "8i", 0, 0, 0.3212], ["P", "16n", 0.2112, 0, 0.4124]]}}, "values": {"formation_energy_eV_per_atom": -0.499, "energy_above_hull_meV_per_atom": 23, "cohesive_energy_eV_per_atom": 2.92, "band_gap_eV": 0.67, "gap_is_direct": false, "least_direct_gap_eV": 0.93, "density_g_per_cm3": 2.09, "volume_Å3_per_atom": 24.61, "magnetic_order": "none", "dimensions_of_bonding": 3, "is_polar": false, "nearest_neighbours_Å": {"P–P": 2.15, "Na–P": 3.02, "K–P": 3.32}, "neighbours": {"K": "10 P (4 at 3.32, 2 at 3.36 and 4 at 3.43 Å)", "Na": "8 P (4 at 3.02 and 4 at 3.28 Å)", "P1": "2 P at 2.16 Å (117° apart), 4 Na at 3.28 Å and 2 K at 3.36 Å", "P2": "2 P at 2.15 and 2.16 Å (121° apart), 2 Na at 3.02 Å and 4 K (2 at 3.32 and 2 at 3.43 Å)"}, "shortest_distances_of_other_pairs_Å": {"K–Na": 3.81, "K–K": 3.85}, "lowest_mixture_of_other_formulas": [{"formula": "K3P7", "space_group": "P4_1", "share_of_atoms": 0.4, "formation_energy_eV_per_atom": -0.508, "structure_is_by_analogy": true}, {"formula": "NaP", "space_group": "P2_1/c", "share_of_atoms": 0.4, "formation_energy_eV_per_atom": -0.514, "structure_is_by_analogy": true}, {"formula": "K2P3", "space_group": "Fddd", "share_of_atoms": 0.2, "formation_energy_eV_per_atom": -0.568, "structure_is_from": "the Materials Project"}], "energy_above_that_mixture_meV_per_atom": 23}, "notes_on_the_results": {"notes": ["With a gap as narrow as this crystal's, r²SCAN can put the wrong valley lowest, as it does in Ge.", "Through its 8 P, Na shares faces with 2 Na, edges with 2 Na, and corners with 4 Na. That count leaves out K.", "The NaP in the mixture lies 4 meV per atom below a measured form, which is in space group P2_12_12_1 (COD 1528277).", "The relaxed crystal is itself among the listed phases, one from OQMD.", "No moments survive from a start with parallel spins.", "The band gap is indirect, from Γ to the zone-boundary point k = (0, 1, 0). The least direct gap lies at the zone-boundary point k = (0, 1, 0). Here k is in the reciprocal axes of the conventional cell.", "At its size, the gap in r²SCAN is typically 20 to 40% too narrow, by our tests, and can be under half the real one."]}, "run_times": {"relaxation_and_ground_state": ["The learned potential PET-MAD, first guess at the structure, which DFT may not use (10 atoms): 11 s on 4 vCPUs (AMD EPYC).", "r²SCAN single point, 2 runs (10 atoms): 8 s (147 k-points) and 15 s (45 k-points, spin-polarised) on 4 vCPUs (Intel Xeon).", "r²SCAN relaxation (10 atoms, 75 k-points, 6 steps): 16 s on 4 vCPUs (Intel Xeon).", "r²SCAN single point with band energies (10 atoms, 96 k-points, bands at 95 k-points): 9 s on 16 vCPUs (Intel Xeon).", "r²SCAN single point with band energies (10 atoms, 96 k-points, bands at 12 k-points): 9 s on 4 vCPUs (Intel Xeon).", "Together these used 6.3 vCPU-minutes."]}}